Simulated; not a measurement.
{"formula": "FeSn2F6", "space_group": "P-1", "property": "refractive index and optical absorption", "method": {"name": "r²SCAN+U+rVV10 by independent particles, moved to HSE06's gap, without excitons, local fields, phonons or spin–orbit coupling", "program": "dft", "known_error": "We have no test on magnets, and in our tests on 54 other crystals with direct gaps over 1.2 eV, it missed the refractive index measured below the gap by 3% on average."}, "notes": ["In a magnet one shift for all transitions is crude, and those within an ion's own shell, which colour many such crystals, are missing. Local fields would lower the index and the absorption most for light polarised perpendicular to its layers. In our tests on four layered semiconductors, that index less the one within the layers was 0.2 to 0.6 too high, so a large birefringence may be half the real one, and a small one many times too small or of the wrong sign.", "The onsets share the error of HSE06's gap. In our tests on 44 magnetic insulators of 3d metals, HSE06 missed the measured gap, mostly an edge of absorption, by 0.7 eV on average, and was usually too wide.", "The remaining notes are on the crystal's structure and ground state.", "In our tests on five chlorides and bromides, the gap in r²SCAN with a U was up to 1.5 eV too narrow. We have tested no fluoride, whose gap may be several eV too narrow.", "r²SCAN+U+rVV10 can choose the wrong magnetic order, or give one to a crystal that really has none."], "structure": {"cell": {"a": 4.205, "b": 5.938, "c": 5.981, "alpha": 61.4, "beta": 90.04, "gamma": 89.73}, "sites": [["Fe", "1a", 0, 0, 0], ["Sn", "2i", 0.1612, 0.3372, 0.3306], ["F", "2i", 0.2021, 0.3699, 0.8879], ["F", "2i", 0.2054, 0.8896, 0.7634], ["F", "2i", 0.2007, 0.7378, 0.3666]], "relaxed_in": "r²SCAN+U+rVV10 (U = 2.5 eV on Fe)", "starting_structure": "a calculated one from the Alexandria database"}, "values": {"refractive_index_at_long_wavelengths": 1.82, "electronic_permittivity": 3.32, "refractive_index_at_589_nm": 1.87, "refractive_index_at_589_nm_by_polarisation": {"nearly perpendicular to the bc plane": 1.81, "at 52° from c": 1.89, "at 24° from b": 1.9}, "birefringence_at_long_wavelengths": 0.076, "birefringence_at_589_nm": 0.087, "abbe_number": 25, "onset_of_direct_absorption_at_1_per_μm_eV": 4.49, "onset_above_band_gap_eV": 0.64, "onset_of_direct_absorption_at_10_per_μm_eV": 5.02, "direct_absorption_at_589_nm_per_μm": 0, "efficiency_of_an_ideal_solar_cell_0.5_μm_thick_by_direct_absorption_percent": 0.0}, "ground_state": {"method": "r²SCAN+U+rVV10", "program": "dft", "energy_above_hull_meV_per_atom": 81, "magnetic_order": "antiferromagnetic"}, "notes_on_the_results": {"notes": ["Every transition is moved up by 0.57 eV, which makes the least direct gap 3.86 eV, as in HSE06. That is also its band gap, to within 0.02 eV.", "The transition across r²SCAN+U+rVV10's least direct gap is weak: its Kane energy 2|p|²/m is 0.01 eV, as a mean over polarisations. The first transition at that point whose mean Kane energy is 1 eV or more lies 1.07 eV higher.", "Direct absorption that is under 1 per μm, but can still matter in a thick piece, begins at the least direct gap of 3.86 eV.", "Some polarisation reaches 1 per μm at 4.44 eV, and at 4.89 eV all of them do, a spread of 0.45 eV. The first polarisation lies at 38° from b and the last at 14° from a, 39° apart. In between, the strongest absorption falls back to 1.2 per μm, at 4.76 eV.", "Up to 11 eV, the mean ε₂, smoothed, has peaks of 5.0 at 6.2 eV and 4.2 at 8.2 eV.", "The remaining notes are on the crystal's structure and ground state.", "Another structure of this formula, one from Alexandria in space group P2_1/c, lies 34 meV per atom below the crystal."]}, "run_times": {"this_property": ["HSE06 single point with band energies (18 atoms, 3×3×3 k-mesh, bands at 9 k-points, spin-polarised): 84 s on 16 vCPUs (AMD EPYC).", "r²SCAN+U+rVV10 single point with independent-particle optics, 2 runs (18 atoms, 150 k-points, spin-polarised): 99 s (1 k-point for the optics, 39 empty bands) and 21 min (66 empty bands) on 16 vCPUs (AMD EPYC).", "Together these used 6.4 vCPU-hours."]}}